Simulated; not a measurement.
{"formula": "K2PbNpS4", "space_group": "P2/m", "property": "band gap", "method": {"name": "HSE06, without phonons or spin–orbit coupling", "program": "dft", "known_error": "We have no test on such magnets, and in our tests on four magnetic dioxides of actinides HSE06 missed the measured gap by 0.3 eV on average."}, "notes": ["Whether the gap is direct is judged in the zone of the magnetic cell, which is twice as large as the crystal's primitive cell and folds its bands.", "Spin–orbit coupling, which is left out, splits a partly filled f shell, and may change this gap markedly.", "The remaining notes are on the crystal's structure and ground state.", "A partly filled 5f shell has several states in r²SCAN, and a calculation can end in one that is up to 0.1 eV per atom above the lowest, with another gap and another ranking of the magnetic orders.", "The ground state's moments on neptunium are the spins alone, without the orbital moments that spin–orbit coupling brings. The real moments on neptunium, and their order, may be quite different, or they may vanish.", "r²SCAN puts the filled 5f levels of neptunium too high and the empty ones too low, so the real gap may be much wider than r²SCAN's.", "r²SCAN+rVV10 can choose the wrong magnetic order, or give one to a crystal that really has none."], "structure": {"cell": {"a": 7.297, "b": 4.14, "c": 7.56, "beta": 107.89}, "sites": [["K", "1a", 0, 0, 0], ["K", "1e", 0.5, 0.5, 0], ["Pb", "1f", 0, 0.5, 0.5], ["Np", "1g", 0.5, 0, 0.5], ["S", "2m", 0.2656, 0, 0.7098], ["S", "2n", 0.2838, 0.5, 0.2948]], "relaxed_in": "r²SCAN+rVV10", "starting_structure": "a calculated one from the Alexandria database"}, "values": {"band_gap_eV": 1.8, "gap_type": "indirect", "least_direct_gap_eV": 1.89, "band_gap_with_spin_orbit_eV": null}, "ground_state": {"method": "r²SCAN+rVV10", "program": "dft", "energy_above_hull_meV_per_atom": 0, "band_gap_eV": 0.98, "band_gap_with_spin_orbit_eV": 0.94, "magnetic_order": "antiferromagnetic"}, "notes_on_the_results": {"notes": ["HSE06 with spin–orbit coupling isn't set up here for magnets. The change that the coupling makes in r²SCAN+rVV10 would leave a gap of 1.76 eV, but what it does to this partly filled shell there needn't hold in HSE06."]}, "run_times": {"this_property": ["HSE06 single point with band energies, 2 runs (16 atoms, 20 k-points, bands at 10 k-points, spin-polarised): 6.1 to 13 min each on 16 vCPUs (AMD EPYC).", "PBEsol+U single point, 2 runs (16 atoms, 6 k-points, spin-polarised): 7 to 21 s each on 4 vCPUs (AMD EPYC).", "PBEsol+U search for the lowest filling of the orbitals (16 atoms, 6 k-points, spin-polarised, light settings): 1.8 min on 4 vCPUs (AMD EPYC).", "Together these used 5.1 vCPU-hours."]}}